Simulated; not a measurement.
{"formula": "CdZn3O4", "space_group": "Pmn2_1", "property": "point defect", "of": {"defect": "Cd on Zn's site", "site": ["Zn", "4b", 0.2486, 0.3361, 0.5005]}, "method": {"name": "HSE06 supercell at one k-point, with the atoms held where r²SCAN left them after a search in PBEsol, and corrected for its size", "program": "VASP 6.6.1, with our DFT code for the band gap and the permittivities, and pydefect 0.10.1 for the correction"}, "notes": ["VASP then ran HSE06 on one of the defect's structures and on the perfect cell, with the atoms held. Those are the states that were stable in r²SCAN or might become so, and the hybrid hasn't tested any other charge. The valence-band top is the perfect cell's highest level, moved by r²SCAN's step from its k-point to the true top, and the gap of 2.0 eV is HSE06's by our DFT code.", "An electron that might trap itself beside it wasn't sought. Only the nearest neighbours are listed, so longer bonds may be left out.", "The remaining notes are on the crystal's structure and ground state.", "The gap of an oxide of Zn, Cd, In or tetravalent Sn in r²SCAN is often half the real one."], "caution": "The crystal's structure or ground state is in some doubt; see the notes after the results.", "structure": {"cell": {"a": 6.657, "b": 5.757, "c": 5.338}, "sites": [["Cd", "2a", 0, 0.1637, 0], ["Zn", "2a", 0, 0.8226, 0.4986], ["Zn", "4b", 0.2486, 0.3361, 0.5005], ["O", "2a", 0, 0.1585, 0.583], ["O", "2a", 0, 0.8025, 0.129], ["O", "4b", 0.2325, 0.6545, 0.6319]], "relaxed_in": "r²SCAN", "starting_structure": "a calculated one from the Alexandria database"}, "values": {"host_band_gap_eV": 1.99, "stable_charges": [0], "transition_levels": []}, "ground_state": {"method": "r²SCAN", "program": "our DFT code", "energy_above_hull_meV_per_atom": 25, "magnetic_order": "none"}, "notes_on_the_results": {"notes": ["Charges from +2 to −2 were calculated, in a supercell of 64 atoms whose images lie 10.3 Å apart. There, at one mean-value k-point, away from Γ, VASP relaxed 18 defect structures with PBEsol, and then, with r²SCAN, the best at each charge that the defect held. A relaxation stops, often at its first step in the second functional, once it is predicted to gain under 4 meV more in the first or 8 meV in the second, and that gain is counted. One that runs out of steps may have up to 50 meV left. The size correction (after Kumagai and Oba) uses a static permittivity of 9.7 to 10.6 by axis. Of two sites it is on the one that is lowest at a charge of 0, by 0.10 eV in PBEsol. Its other charges were started only there, and on another site its levels may differ.", "The defect is neutral at every Fermi level, with no level found in the gap. No positive state was found to be stable in the gap. No negative state was found to be stable in the gap.", "Counting from the valence-band top, the study from r²SCAN's energies, in the same gap, has no level in the gap.", "At a charge of 0, it has 4 O at 2.17 Å, where Zn had 4 O at 1.97 to 1.99 Å.", "The remaining notes are on the crystal's structure and ground state.", "Learned potentials relaxed some other structures of this formula and put them higher, and DFT didn't calculate them, so one may still be lower."], "on_the_method": {"known_error": "This sort of defect wasn't checked systematically, but donors' levels deeper than 0.1 eV were 0.3 eV from measured ones on average, and anion vacancies' 0.5 eV."}}, "run_times": {"this_property": ["Our DFT code, r²SCAN single point (16 atoms, 48 k-points): 13 s on 4 vCPUs (Intel Xeon).", "Our DFT code, HSE06 single point (16 atoms, 90 k-points): 2.0 min on 16 vCPUs (Intel Xeon).", "Our DFT code, r²SCAN single point with band energies (16 atoms, 108 k-points, bands at 4 k-points): 26 s on 4 vCPUs (Intel Xeon).", "Our DFT code, r²SCAN DFPT Γ-point phonons, permittivity and Born charges with their ground state (16 atoms, 200 k-points, 990-point k-mesh for the density and further k-points of its own for the field's response): 4.9 min on 16 vCPUs (AMD EPYC).", "pydefect, finite-size charge corrections, 14 runs: 2 to 3 s each on 4 vCPUs (AMD EPYC), summing to 30 s.", "Its runs, timed or not, include those on the perfect crystal, and the semilocal search for the defect's structures."]}}